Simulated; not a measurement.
{"formula": "Hf6Rh5Ir", "space_group": "Immm", "property": "electric field gradients and quadrupole couplings", "method": {"name": "r²SCAN", "program": "our DFT code", "known_error": "In our tests on 74 crystals, 83 quadrupole couplings of various elements lay typically 10% from the measured ones, and within 25% four times in five, though small ones can be far off."}, "notes": ["The gradients are for atoms at rest. Vzz is the tensor's principal value of largest size. A coupling is the size of eQVzz/h, for the isotope's tabulated quadrupole moment Q (Stone, IAEA, INDC(NDS)-0833, 2021). A site's number counts its element's sites in the structure's order. The gradients are calculated with harder PAW data than usual, which can change the gradients at elements other than Ir by about a tenth.", "Spin–orbit coupling is left out, which can move the gradients at and beside Hf and Ir. In our tests it moved some heavy elements' by next to nothing, and Bi's in Bi₂Se₃ by over half.", "The gradient at Ir is less sure than the known error says. In our repeats of gradients over 0.3 × 10²¹ V/m² that passed our other checks, our DFT code's and VASP's sizes differed by over a quarter at 17 of 48 sites of Ni and 12 of 44 of Ir, against 4% of all others."], "caution": "Some of these results are doubtful; see the notes after them.", "structure": {"cell": {"a": 4.581, "b": 6.52, "c": 13.891}, "sites": [["Hf", "4g", 0, 0.2536, 0], ["Hf", "8l", 0, 0.2474, 0.3344], ["Rh", "2b", 0, 0.5, 0.5], ["Rh", "4i", 0, 0, 0.1613], ["Rh", "4j", 0.5, 0, 0.3215], ["Ir", "2c", 0.5, 0.5, 0]], "relaxed_in": "r²SCAN", "starting_structure": "a calculated one from the Alexandria database"}, "values": {"sites": {"Hf1": {"Vzz_1e21_V_per_m2": 3.85, "asymmetry": 0.65, "isotope": "177Hf", "quadrupole_coupling_size_MHz": 314, "highest_NQR_line_MHz": 64.2}, "Hf2": {"Vzz_1e21_V_per_m2": -3.71, "asymmetry": 0.23, "isotope": "177Hf", "quadrupole_coupling_size_MHz": 302, "highest_NQR_line_MHz": 64.4}, "Rh1": {"Vzz_1e21_V_per_m2": -1.13, "asymmetry": 0.23}, "Rh2": {"Vzz_1e21_V_per_m2": null}, "Rh3": {"Vzz_1e21_V_per_m2": 1.48, "asymmetry": 0.37}}}, "ground_state": {"method": "r²SCAN", "program": "our DFT code", "energy_above_hull_meV_per_atom": 74, "magnetic_order": "none"}, "notes_on_the_results": {"notes": ["In 10²¹ V/m², Vzz comes out as −0.39 (asymmetry 0.55) at Rh2. That isn't given as a value, since it changes much with the k-points.", "At Ir, a coarser mesh of k-points changes the gradient by 18%.", "By Löwdin's projections, Ir's d orbitals hold 7.99 electrons, and dxy + dx²−y² − (dxz + dyz)/2 − dz² is +0.04, with z along the axis of Vzz. These counts move charge from anions to cations, so they compare only between sites with like neighbours, and to about 0.03 electron. A positive imbalance makes Vzz more positive, but uneven p orbitals, which aren't counted, often outweigh it.", "At Hf1, Hf2, Rh1 and Rh3, a coarser mesh of k-points may change the gradient by up to a quarter, or by 0.04 × 10²¹ V/m² where it is small.", "The remaining notes are on the crystal's structure and ground state.", "The crystal's relaxation began in space group C2/m with 12 atoms in the primitive cell, and ended within 0.03 Å of the higher symmetry of space group Immm.", "Started from a learned potential's guess instead, DFT relaxes the crystal into another form, with space group C2/m and 17.24 Å³ per atom, which is 8 meV per atom lower, and which the energy above the hull doesn't count."]}, "run_times": {"this_property": ["Our DFT code, r²SCAN single point with electric field gradients, 2 runs (12 atoms, 800 eV cutoff): 38 s (480 k-points) and 2.7 min (960 k-points) on 16 vCPUs.", "Our DFT code, r²SCAN single point (12 atoms, 432 k-points): 32 s on 16 vCPUs (Intel Xeon).", "Together these used 61 vCPU-minutes."]}}